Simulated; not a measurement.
{"formula": "RbTlCu2I4", "space_group": "I222", "property": "electric field gradients and quadrupole couplings", "method": {"name": "r²SCAN+rVV10", "program": "dft", "known_error": "In our tests on 74 crystals, 83 quadrupole couplings of various elements lay typically 10% from the measured ones, and within 25% four times in five, though small ones can be far off."}, "notes": ["The gradients are for atoms at rest. Vzz is the tensor's principal value of largest size. A coupling is the size of eQVzz/h, for the isotope's tabulated quadrupole moment Q (Stone, IAEA, INDC(NDS)-0833, 2021).", "Spin–orbit coupling is left out, which can move the gradients at and beside Tl and I. In our tests it moved some heavy elements' by next to nothing, and Bi's in Bi₂Se₃ by over half.", "We haven't compared a gradient at Tl with measurement, so the known error doesn't cover it.", "The remaining notes are on the crystal's structure and ground state.", "r²SCAN binds monovalent Cu in halides too weakly against divalent Cu and the metal, by 0.3 to 0.5 eV for each Cu atom in our tests against measurement. So it makes the real CuCl, CuBr and CuI unstable, and halides with less Cu too stable.", "r²SCAN+rVV10 puts Cu's and Ag's filled d levels too high, so such a compound's gap is typically 1 to 2 eV too narrow, and can close.", "With spin–orbit coupling a gap in r²SCAN+rVV10 is usually too narrow, so it needn't be nearer the real one than the gap without."], "values": {"sites": {"Rb": {"Vzz_1e21_V_per_m2": 1.93, "asymmetry": 0.6, "isotope": "87Rb", "quadrupole_coupling_size_MHz": 6.23, "highest_NQR_line_MHz": 3.3}, "Tl": {"Vzz_1e21_V_per_m2": -5.15, "asymmetry": 0.05}, "Cu": {"Vzz_1e21_V_per_m2": -6.57, "asymmetry": 0.07, "Vzz_axis": "at 13° to its shortest bond (to I)", "isotope": "63Cu", "quadrupole_coupling_size_MHz": 35.0, "highest_NQR_line_MHz": 17.5}, "I": {"Vzz_1e21_V_per_m2": 27.3, "asymmetry": 0.54, "isotope": "127I", "quadrupole_coupling_size_MHz": 454, "highest_NQR_line_MHz": 130}}}, "structure": {"cell": {"a": 8.316, "b": 8.515, "c": 8.254}, "sites": [["Rb", "2a", 0, 0, 0], ["Tl", "2c", 0, 0, 0.5], ["Cu", "4j", 0, 0.5, 0.1534], ["I", "8k", 0.2029, 0.3052, 0.7797]], "relaxed_in": "r²SCAN+rVV10", "starting_structure": "a calculated one from the Alexandria database"}, "ground_state": {"method": "r²SCAN+rVV10", "program": "dft", "energy_above_hull_meV_per_atom": 86, "magnetic_order": "none"}, "notes_on_the_results": {"notes": ["Among the atoms of Cu, Vzz lies along 2 different directions.", "By Löwdin's projections, Cu's d orbitals hold 9.86 electrons, and dxy + dx²−y² − (dxz + dyz)/2 − dz² is +0.10, with z along the axis of Vzz. These counts move charge from anions to cations, so they compare only between sites with like neighbours, and to about 0.03 electron. A positive imbalance makes Vzz more positive, but uneven p orbitals, which aren't counted, often outweigh it."]}, "run_times": {"this_property": ["r²SCAN+rVV10 single point with electric field gradients (8 atoms, 5×5×5 k-mesh): 43 s on 4 vCPUs (Intel Xeon).", "r²SCAN+rVV10 single point (8 atoms, 5×5×5 k-mesh): 65 s on 4 vCPUs (Intel Xeon).", "Together these used 7.2 vCPU-minutes."]}}